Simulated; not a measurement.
{"formula": "Y3AuO6", "space_group": "P-1", "property": "band gap", "method": {"name": "HSE06, without phonons or spin–orbit coupling, but for the values that name the coupling", "program": "dft", "known_error": "In our one test on a compound with trivalent Cu, Ag or Au, the mixed-valent AgO, HSE06's gap was a few tenths of an eV narrower than the measured one, though it often overstates other metals' gaps between d levels."}, "notes": ["If this gap lies between the filled and the empty d levels of Au, excitations within that shell can absorb light far below it.", "The change that spin–orbit coupling makes to the gap is from HSE06 made self-consistent with it.", "Coordinates of k are in the reciprocal axes of the conventional cell."], "structure": {"cell": {"a": 3.579, "b": 5.53, "c": 7.017, "alpha": 90.02, "beta": 102.73, "gamma": 91.22}, "sites": [["Y", "1a", 0, 0, 0], ["Y", "2i", 0.3888, 0.4694, 0.7357], ["Au", "1b", 0, 0, 0.5], ["O", "2i", 0.1274, 0.7985, 0.2879], ["O", "2i", 0.1641, 0.3135, 0.3931], ["O", "2i", 0.478, 0.7439, 0.9716]], "relaxed_in": "r²SCAN", "starting_structure": "a guess, made by putting other elements into another crystal's structure, and relaxing or resizing it with learned potentials"}, "values": {"band_gap_eV": 3.6, "gap_type": "indirect", "valence_top_at": "zone-boundary point k = (−0.5, 0.5, 0.5)", "conduction_bottom_at": "zone-boundary point k = (0, 0.5, 0)", "least_direct_gap_eV": 3.66, "least_direct_gap_at": "zone-boundary point k = (0, 0.5, −0.5)", "band_gap_with_spin_orbit_eV": 3.62, "least_direct_gap_with_spin_orbit_eV": 3.7}, "ground_state": {"method": "r²SCAN", "program": "dft", "energy_above_hull_meV_per_atom": 0, "band_gap_eV": 2.33, "band_gap_with_spin_orbit_eV": 2.32, "magnetic_order": "none"}, "notes_on_the_results": {"notes": ["In hindsight, the test on AgO probably shows no error of HSE06's."]}, "run_times": {"this_property": ["HSE06 single point with band energies, 2 runs (10 atoms): 12 s (36 k-points, bands at 3 k-points) and 23 s (72 k-points, bands at 5 k-points) on 16 vCPUs (AMD EPYC).", "HSE06+SOC single point with band energies (10 atoms, 36 k-points, bands at 3 k-points): 84 s on 16 vCPUs (AMD EPYC).", "Together these used 32 vCPU-minutes."]}}